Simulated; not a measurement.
{"formula": "Pd9GaSn2", "space_group": "P4/mmm", "property": "optical response and colour of a metal", "method": {"name": "r²SCAN", "program": "dft", "known_error": "In our tests on 21 metals, its reflectance near 633 nm missed the measured one by 4 percentage points in the median, but by 19 to 28 in copper, TiN and AuAl₂, and in an earlier test by 38 in VN."}, "notes": ["The spectrum is that of independent particles, without local fields or spin–orbit coupling. The free electrons' damping isn't calculated, but taken as 0.1 eV. The transitions between bands are smeared by 0.1 eV, and their lifetimes, which would smooth peaks and dips, are left out.", "A reflectance is a flat surface's at normal incidence, and the colour is that of its mirror reflection in daylight. They and ε are means over polarisations. The film is free-standing and has that mean ε, and the sunlight is AM1.5G. The sphere is far smaller than the wavelength, and a value for a range is a mean over photon energy.", "The lowest plasmon is taken as the first energy at which ε₁ rises through zero with an ε₂ under 2, or under 5 if that zero is sharp."], "structure": {"cell": {"a": 3.977, "c": 11.815}, "sites": [["Pd", "1a", 0, 0, 0], ["Pd", "2e", 0, 0.5, 0.5], ["Pd", "2g", 0, 0, 0.3302], ["Pd", "4i", 0, 0.5, 0.1591], ["Ga", "1c", 0.5, 0.5, 0], ["Sn", "2h", 0.5, 0.5, 0.328]], "relaxed_in": "r²SCAN", "starting_structure": "a calculated one from the Alexandria database"}, "values": {"unscreened_plasma_energy_of_free_electrons_eV": 3.65, "least_unscreened_plasma_energy_over_polarisations_eV": 3.59, "polarisation_of_plasmon_and_onset": "none, as they are those of the mean ε", "lowest_plasmon_eV": null, "interband_onset_eV": null, "reflectance_percent": {"450 nm": 63, "550 nm": 67, "633 nm": 67, "650 nm": 66}, "permittivity_at_633_nm": {"ε1": -8.3, "ε2": 36}, "interband_ε2": {"0.5 eV": 28, "0.75 eV": 27, "1 eV": 27, "1.25 eV": 43, "1.5 eV": 52, "2 eV": 35, "3 eV": 12, "5 eV": 5.1}, "plasmonic_quality_−ε1/ε2_at_633_nm": 0.23, "colour_CIELAB": {"L*": 85, "a*": 0, "b*": 3, "C*": 3}, "sunlight_absorbed_by_an_opaque_piece_percent": 37, "daylight_through_a_10_nm_film_percent": 15, "width_of_hyperbolic_range_eV": 0.0, "absorption_of_a_small_sphere_in_water_um2_per_um3": {"400 to 700 nm": 13, "700 to 1350 nm": 2.7}, "mean_interband_ε2_from_800_to_2500_nm": 35}, "ground_state": {"method": "r²SCAN", "program": "dft", "energy_above_hull_meV_per_atom": 26, "magnetic_order": "none"}, "notes_on_the_results": {"notes": ["The free electrons' plasma energy is 3.65 eV (3.7 across c and 3.6 along c). The mean ε₁ first rises through zero at 0.61 eV, but with an ε₂ of 32 that is too damped to count as a plasmon. The mean ε has no plasmon up to 24 eV.", "Up to 8 eV, the mean ε₂ of the transitions between bands has a local peak of 53 at 1.4 eV. It is already over 1 at 0.3 eV, the lowest energy that is looked at, so no onset is given.", "The absorption of a small sphere of it in water has no strong, clear peak between 0.5 and 5 eV, but rises to 86 μm² per μm³ by 5 eV. The sphere's plasmon needs ε₁ near −3.5 and a small ε₂.", "From 0.58 eV to 0.65 eV, ε₁ is negative for one polarisation and positive for another, and that is the widest of several such stretches. But to count as hyperbolic it has to be larger in size than ε₂ in both, and no such range is 0.05 eV wide. Within that stretch it comes nearest at 0.62 eV, where ε is 4.7 + 32i across c and −4.7 + 31i along c."]}, "run_times": {"this_property": ["r²SCAN single point with independent-particle optics (12 atoms, 324 k-points, 162-point k-mesh for the optics, 205 bands, k·p interpolation between the k-points): 2.8 min on 4 vCPUs (AMD EPYC)."]}}